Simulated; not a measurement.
{"formula": "Am(H2SO4)2(HSO4)2", "space_group": "P-1", "property": "magnetic ground state among collinear orders", "method": {"name": "r²SCAN+rVV10", "program": "dft", "known_error": "On compounds of Ce, Yb and the actinides in our tests, it told rightly whether a magnet has a net moment or is an antiferromagnet in 29 of 41, and gave moments to 30 of 43 that have no magnetic order."}, "notes": ["The moments are spins alone, and a site's is that within a sphere whose radius is about 0.4 of its atom's shortest bond.", "The values with spin–orbit coupling rest on a further run, with no atom moved and the spins started along c. All the others leave it out.", "Nearly all the compounds of Am from which the hull is built are copies of like elements' compounds, so a missing competing phase is likelier than usual.", "A partly filled 5f shell has several states in r²SCAN, and a calculation can end in one that is up to 0.1 eV per atom above the lowest, with another gap and another ranking of the magnetic orders. In our tests against measurement, r²SCAN bound trivalent americium too weakly, by about 0.8 eV for each Am atom, and tetravalent by 0.4. So it can make americium divalent where it really isn't.", "The moments on americium are the spins alone, without the orbital moment. In trivalent americium, the usual kind, the orbital moment cancels the spin, so americium may really have no moment.", "r²SCAN puts the filled 5f levels of americium too high and the empty ones too low, so the real gap may be much wider than r²SCAN's, as it was by 1.5 to 2 eV in our tests of three dioxides.", "With spin–orbit coupling a gap in r²SCAN+rVV10 is usually too narrow, so it needn't be nearer the real one than the gap without."], "caution": "Some of these results are doubtful; see the notes after them.", "structure": {"cell": {"a": 4.783, "b": 8.197, "c": 8.593, "alpha": 89.56, "beta": 72.91, "gamma": 77.71}, "sites": [["Am", "1a", 0, 0, 0], ["H", "2i", 0.265, 0.04, 0.4128], ["H", "2i", 0.3115, 0.4656, 0.6431], ["H", "2i", 0.3192, 0.5391, 0.1994], ["S", "2i", 0.0795, 0.3421, 0.2621], ["S", "2i", 0.5178, 0.8231, 0.2645], ["O", "2i", 0.0566, 0.7407, 0.8339], ["O", "2i", 0.163, 0.5472, 0.5995], ["O", "2i", 0.2339, 0.4622, 0.1448], ["O", "2i", 0.2848, 0.2392, 0.3348], ["O", "2i", 0.1835, 0.1613, 0.7382], ["O", "2i", 0.2867, 0.9176, 0.4222], ["O", "2i", 0.4407, 0.896, 0.1226], ["O", "2i", 0.4796, 0.6501, 0.2828]], "relaxed_in": "r²SCAN+rVV10", "starting_structure": "a guess, made by putting other elements into another crystal's structure, with its cell estimated from like compounds, by learned potentials and a fit to DFT's volumes"}, "values": {"magnetic_order": "ferromagnetic", "kind_of_order_is_decided_in_this_method": false, "net_moment_μB_per_formula_unit": 7.0, "magnetisation_T": 0.26, "site_moments_μB": {"Am": 6.32}, "with_spin_orbit": {"sizes_of_spin_moments_μB": {"Am": 6.16}, "net_spin_moment_μB_per_formula_unit": 6.87}, "without_it_on_the_same_k_points": {"sizes_of_spin_moments_μB": {"Am": 6.32}, "net_spin_moment_μB_per_formula_unit": 7.0}, "list_of_orders": [{"order": "parallel spins", "energy_meV_per_magnetic_atom": 0}, {"order": "spins opposed in none of the Am–Am pairs at 4.78 Å, all at 8.20 Å and all at 8.52 Å", "energy_meV_per_magnetic_atom": 0.0}, {"order": "spins opposed in none of the Am–Am pairs at 4.78 Å, none at 8.20 Å and all at 8.52 Å", "energy_meV_per_magnetic_atom": 0.0}, {"order": "spins opposed in none of the Am–Am pairs at 4.78 Å, all at 8.20 Å and none at 8.52 Å", "energy_meV_per_magnetic_atom": 0.0}, {"order": "spins opposed in all of the Am–Am pairs at 4.78 Å, none at 8.20 Å and none at 8.52 Å", "energy_meV_per_magnetic_atom": 0.8}]}, "ground_state": {"method": "r²SCAN+rVV10", "program": "dft", "energy_above_hull_meV_per_atom": 73}, "notes_on_the_results": {"notes": ["By their coarse meshes of k-points, the list's energies can be several meV off.", "The lowest orders that were compared lie within 1 meV per magnetic atom of each other, so in this method the crystal would order only below about 10 K, if at all, unless other pairs of spins couple more strongly.", "The crystal's relaxation moved far from the starting structure.", "The magnetic order is undecided, since the lowest states are too close to rank with confidence. One of them has opposed spins and no net moment, and the values are for another.", "This is the lowest state found from 12 collinear starts. The list's distances and energies, per Am, are from rougher runs with fewer k-points, on the structure relaxed from parallel spins. With the full k-points, and relaxed only where that promised a gain, the best other state lies within 0.1 meV per Am of it. The gap depends on the order: in r²SCAN+rVV10 and on the same k-points, another state, with opposed spins and no net moment, has a gap that is 0.10 eV wider. The list leaves out further states, from +0.8 up."]}}